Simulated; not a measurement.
{"formula": "VO", "space_group": "Pmmn", "property": "a magnetic insulator's quasiparticle gap, and each spin's band edges", "method": {"name": "spin-polarised G₀W₀, starting from the crystal as relaxed in r²SCAN+U (U = 1 eV on V)", "program": "VASP 6.6.1; our DFT code", "settings": {"start": "r²SCAN"}, "as_run": ["G₀W₀ from r²SCAN, by VASP, on its structure and magnetic order from r²SCAN+U, with the screening's full dependence on frequency and without spin–orbit coupling or phonons. The d orbitals of V are filled as in the ground state, but neither r²SCAN nor G₀W₀ has a U.", "The shifts are those of like states in PBEsol+U, at the edges' k-points and others near them in energy. They are found in a fixed potential, so any reordering of the d orbitals is left out."], "by_quantity": ["band gap, least direct gap: G₀W₀ from r²SCAN", "band gap: G₀W₀ from r²SCAN with spin–orbit coupling"], "spin_orbit_shift_from": {"band gap": "PBEsol+U"}, "in_general": "One step of many-body perturbation theory corrects each spin's band edges, in the ground state's magnetic order. Multiplets and phonons are left out, as is spin–orbit coupling unless named. Against 15 magnets' measured, mostly optical gaps, G₀W₀ from r²SCAN missed by 0.35 eV on average. From HSE06 it was near for Mn²⁺, and otherwise 0.8–1.8 eV too wide. In one more, nearly gapless in r²SCAN, both were far too narrow. VASP calculates every self-energy. Our own scripts extrapolate its results in mesh and basis, carry the basis's effect from state to state by a fit, interpolate between k-points, and add spin–orbit shifts from r²SCAN+U, or else PBEsol+U.", "caveats": ["In tests on several magnets, a second GW code with other pseudopotentials gave gaps up to 0.6 eV wider or narrower, which the stated numerical error doesn't cover.", "Real VO has many of both its V and its O sites empty. This is the ideal structure, with none empty."]}, "notes": ["G₀W₀ from r²SCAN, by VASP, on its structure and magnetic order from r²SCAN+U, with the screening's full dependence on frequency and without spin–orbit coupling or phonons. The d orbitals of V are filled as in the ground state, but neither r²SCAN nor G₀W₀ has a U."], "caution": "Some of these results are doubtful; see the notes after them.", "values": {"band_gap_by_G₀W₀_from_r²SCAN_in_eV": 2.34, "least_direct_gap_within_one_spin_by_G₀W₀_from_r²SCAN_in_eV": 2.68, "splitting_of_the_conduction_edge_between_the_spins_by_G₀W₀_from_r²SCAN_in_eV": 0, "splitting_of_the_valence_edge_between_the_spins_by_G₀W₀_from_r²SCAN_in_eV": 0, "edges_in_opposite_spins_by_G₀W₀_from_r²SCAN": false, "band_gap_of_the_r²SCAN_run_from_which_G₀W₀_starts_in_eV": 1.55, "margin_from_the_conduction_edge_up_to_the_lowest_empty_d_level_by_G₀W₀_from_r²SCAN_in_eV": 0.12, "band_gap_by_G₀W₀_from_r²SCAN_with_spin–orbit_coupling_in_eV": 2.34, "splitting_of_the_conduction_edge_between_the_spins_by_G₀W₀_from_r²SCAN_with_spin–orbit_coupling_in_eV": 0, "margin_from_the_conduction_edge_up_to_the_lowest_empty_d_level_by_G₀W₀_from_r²SCAN_with_spin–orbit_coupling_in_eV": 0.12}, "structure": {"origin_choice": 2, "cell": {"a": 3.149, "b": 4.299, "c": 2.958}, "sites": [["V", "2a", 0.25, 0.25, 0.2146], ["O", "2b", 0.25, 0.75, 0.2819]], "relaxed_in": "r²SCAN+U (U = 1 eV on V)", "starting_structure": "a calculated one from the Materials Project"}, "notes_on_the_results": {"notes": ["Band gap by G₀W₀: 2.34 eV, indirect. The least direct gap is 2.68 eV. That is in the zone of the magnetic cell, which is twice as large as the crystal's primitive cell and folds its bands.", "By their charge within the atoms' spheres, the states at the top are 84% V d, and those at the bottom 20% O s and 13% V s. At the bottom, most of the charge lies between the spheres. At the k-points that were calculated, the lowest empty level with 35% or more of its charge in d orbitals lies 0.12 eV above the bottom. It has 61% in them, with most on V. In r²SCAN a d level is the lowest. In these runs r²SCAN's own gap is 1.55 eV, and these two states lie 2.02 eV apart in it. The electrons' permittivity ε∞, in the RPA on r²SCAN's orbitals, is 7.0 on the finest mesh, and 7.6 on the one before. The quasiparticles' weights Z are 0.69 at the top and 0.78 at the bottom.", "Convergence: meshes of 8 and 16 k-points, with the screening and the empty bands cut off at 100 eV, put the two edge states 2.17 eV apart. Extrapolating the mesh changes that by −0.02 eV, and extrapolating the basis by +0.19 eV. These steps are numerical, and only their sum is G₀W₀'s gap. The basis's effect was found on a coarse mesh, with cutoffs of up to 400 eV, and carried to these states by a fit on their orbitals. The gap's numerical error is about ±0.09 eV, mostly from the basis.", "With spin–orbit coupling and the spins along c, the gap is 2.34 eV and the lowest empty d level lies 0.12 eV above the bottom. The shifts are those of like states in PBEsol+U, at the edges' k-points and others near them in energy. They are found in a fixed potential, so any reordering of the d orbitals is left out. Self-consistent r²SCAN+U was tried first, but didn't finish, or didn't reach this state or find its like levels."], "on_the_method": {"caveats": ["Its least direct gap is in the zone of its magnetic cell, which is larger than the crystal's primitive cell and folds its bands, so an indirect gap can appear direct.", "The gap's numerical error is about ±0.09 eV, mostly from the basis."], "uncertainty_of_the_calculation": {"band gap": "0.09 eV"}}}, "run_times": {"this_calculation": ["Our DFT code, r²SCAN+U single point with band energies (8 atoms, 432 k-points, bands at 2 k-points, spin-polarised): 26 s on 4 vCPUs (Intel Xeon)."]}}